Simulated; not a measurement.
{"formula": "Sc3Ni2Ag3", "space_group": "P-62m", "property": "optical response and colour of a metal", "method": {"name": "r²SCAN", "program": "dft", "known_error": "In our tests on 21 metals, its reflectance near 633 nm missed the measured one by 4 percentage points in the median, but by 19 to 28 in copper, TiN and AuAl₂, and in an earlier test by 38 in VN."}, "notes": ["The spectrum is that of independent particles, without local fields or spin–orbit coupling. The free electrons' damping isn't calculated, but taken as 0.1 eV. The transitions between bands are smeared by 0.1 eV, and their lifetimes, which would smooth peaks and dips, are left out.", "A reflectance is a flat surface's at normal incidence, and the colour is that of its mirror reflection in daylight. They and ε are means over polarisations. The film is free-standing and has that mean ε, and the sunlight is AM1.5G. The sphere is far smaller than the wavelength, and a value for a range is a mean over photon energy. The dip is the lowest clear local minimum from 390 to 750 nm, and its place is only rough.", "r²SCAN puts the filled d bands of Ag too high, so any transitions from them begin too low, in a true metal by some tenths of an eV.", "The lowest plasmon is taken as the first energy at which ε₁ rises through zero with an ε₂ under 2, or under 5 if that zero is sharp. The strongest peak of energy loss can lie far higher. Over 8 eV ε₁ often grazes zero, so the plasmon can be many eV wide, and another zero could have counted. Its energy hasn't been tested against measurement."], "values": {"unscreened_plasma_energy_of_free_electrons_eV": 3.88, "least_unscreened_plasma_energy_over_polarisations_eV": 3.68, "polarisation_of_plasmon_and_onset": "along c", "lowest_plasmon_eV": 11.12, "interband_onset_eV": null, "reflectance_percent": {"450 nm": 46, "550 nm": 52, "633 nm": 57, "650 nm": 59}, "permittivity_at_633_nm": {"ε1": -5.4, "ε2": 14}, "dip_in_reflectance": {"wavelength_nm": 440, "reflectance_percent": 45}, "interband_ε2": {"0.5 eV": 77, "0.75 eV": 44, "1 eV": 35, "1.25 eV": 24, "1.5 eV": 19, "2 eV": 14, "3 eV": 12, "5 eV": 6.3}, "plasmonic_quality_−ε1/ε2_at_633_nm": 0.38, "colour_CIELAB": {"L*": 78, "a*": 0, "b*": 6, "C*": 6}, "sunlight_absorbed_by_an_opaque_piece_percent": 39, "daylight_through_a_10_nm_film_percent": 31, "width_of_hyperbolic_range_eV": 0.0, "absorption_of_a_small_sphere_in_water_um2_per_um3": {"400 to 700 nm": 20, "700 to 1350 nm": 5.9}, "mean_interband_ε2_from_800_to_2500_nm": 36}, "structure": {"cell": {"a": 7.045, "c": 3.223}, "sites": [["Sc", "3f", 0.4212, 0, 0], ["Ni", "2d", "1/3", "2/3", 0.5], ["Ag", "3g", 0.7683, 0, 0.5]], "relaxed_in": "r²SCAN", "starting_structure": "a calculated one from the Alexandria database"}, "ground_state": {"method": "r²SCAN", "program": "dft", "energy_above_hull_meV_per_atom": 36, "magnetic_order": "none"}, "notes_on_the_results": {"notes": ["The free electrons' plasma energy is 3.88 eV (3.7 across c and 4.3 along c). The plasmon is given for light polarised along c, where the crystal conducts best. That polarisation's ε₁ first rises through zero at 2.57 eV, but with an ε₂ of 11 that is too damped to count as a plasmon. The lowest zero that is sharp, or has little loss, is the plasmon at 11.12 eV.", "For light polarised along c, the ε₂ of the transitions between bands is already over 1 at 0.3 eV, the lowest energy that is looked at, so no onset is given. A clear window, in which it stays under 1 just above the plasmon, is looked for only where the plasmon lies under 5 eV.", "At 633 nm, depending on the polarisation, it reflects 58% across c and 56% along c, a contrast of 2 points.", "The absorption of a small sphere of it in water has no strong, clear peak between 0.5 and 5 eV, but rises to 80 μm² per μm³ by 5 eV. The sphere's plasmon needs ε₁ near −3.5 and a small ε₂.", "From 2.58 eV to 3.12 eV, ε₁ is negative for one polarisation and positive for another, and that is the widest of several such stretches. But to count as hyperbolic it has to be larger in size than ε₂ in both, and no such range is 0.05 eV wide. Within that stretch it comes nearest at 2.77 eV, where ε is −2.1 + 11i across c and 2.4 + 12i along c."]}, "run_times": {"this_property": ["r²SCAN single point with independent-particle optics (8 atoms, 504 k-points, 132 bands, k·p interpolation between the k-points): 63 s on 4 vCPUs (AMD EPYC)."]}}